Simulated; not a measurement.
{"formula": "Sr3P2F", "space_group": "C2/c", "property": "refractive index and optical absorption", "method": {"name": "r²SCAN+rVV10 by independent particles, moved to HSE06's gap, without excitons, local fields, phonons or spin–orbit coupling", "program": "dft", "known_error": "In our tests on 54 crystals with direct gaps over 1.2 eV, it missed the refractive index measured below the gap by 3% on average, while Abbe numbers were about a quarter too high, and absorption near the edge was often only half the measured."}, "notes": ["Local fields, which are strong in a molecule or a molecular ion, would lower the index most along its bonds, and can halve the birefringence.", "The onsets share the error of HSE06's gap. In our tests on 150 semiconductors to which it gave 1 to 4 eV, HSE06 missed the measured gap by 0.3 eV on average, and was up to about 1 eV too narrow in ionic ones.", "Coordinates of k are in the reciprocal axes of the conventional cell.", "The remaining notes are on the crystal's structure and ground state.", "The gap in r²SCAN+rVV10 is typically 20 to 30% too narrow, by our tests."], "values": {"refractive_index_at_long_wavelengths": 2.42, "electronic_permittivity": 5.88, "refractive_index_at_589_nm": 2.75, "refractive_index_at_589_nm_by_polarisation": {"at 39° from a": 2.64, "along b": 2.69, "at 49° from c": 2.93}, "birefringence_at_long_wavelengths": 0.179, "birefringence_at_589_nm": 0.286, "abbe_number": null, "onset_of_direct_absorption_at_1_per_μm_eV": 2.23, "onset_above_band_gap_eV": 0.15, "onset_of_direct_absorption_at_10_per_μm_eV": 2.87, "direct_absorption_at_589_nm_per_μm": 0, "efficiency_of_an_ideal_solar_cell_0.5_μm_thick_by_direct_absorption_percent": 16.1}, "structure": {"cell": {"a": 6.181, "b": 14.346, "c": 14.397, "beta": 100.33}, "sites": [["Sr", "4e", 0, 0.0017, 0.25], ["Sr", "4e", 0, 0.6168, 0.25], ["Sr", "8f", 0.1758, 0.3135, 0.3734], ["Sr", "8f", 0.2411, 0.0862, 0.013], ["P", "8f", 0.1418, 0.192, 0.8146], ["P", "8f", 0.2372, 0.1069, 0.4251], ["F", "8f", 0.2071, 0.4943, 0.3402]], "relaxed_in": "r²SCAN+rVV10", "starting_structure": "a calculated one from the Alexandria database"}, "ground_state": {"method": "r²SCAN+rVV10", "program": "dft", "energy_above_hull_meV_per_atom": 86, "magnetic_order": "none"}, "notes_on_the_results": {"notes": ["Every transition is moved up by 0.47 eV, which makes the least direct gap 2.22 eV, as in HSE06. The band gap in HSE06 is 2.08 eV, and without phonons nothing is absorbed between the two.", "The transition across r²SCAN+rVV10's least direct gap, at a point near k = (0.28, 0, −0.28), is weak: its Kane energy 2|p|²/m is 0.25 eV, as a mean over polarisations. That is summed over the 2 transitions within about 0.03 eV of the lowest. The first transition at that point whose mean Kane energy is 1 eV or more lies 1.07 eV higher.", "Some polarisation reaches 1 per μm at 2.22 eV, and at 2.34 eV all of them do, a spread of 0.12 eV. The first polarisation lies along b and the last at 40° from a, 90° apart.", "Up to 9 eV, the mean ε₂, smoothed by 0.1 eV, has peaks of 7.3 at 3.9 eV and 7.6 at 5.3 eV.", "The mean index rises by 0.2442 from 656 to 486 nm, for an Abbe number of 7.2, which doesn't count, since the crystal absorbs at or near those wavelengths.", "Sunlight (AM1.5G) offers 12.8 mA/cm² above the band gap of 2.08 eV, of which a film 500 nm thick on a mirror, with no reflection at its front, absorbs 9.8 by direct transitions. With only the radiative loss of a perfect absorber with that gap, a film's efficiency would be 16.1%."]}, "run_times": {"this_property": ["HSE06 single point with band energies (24 atoms, 24 k-points, bands at 7 k-points): 35 s on 32 vCPUs (AMD EPYC).", "r²SCAN+rVV10 single point with independent-particle optics (24 atoms, 30 k-points, 267 bands, k·p interpolation between the k-points): 58 s on 16 vCPUs (AMD EPYC).", "r²SCAN+rVV10 single point with independent-particle optics (24 atoms, 30 k-points, 1 k-point for the optics, 103 empty bands): 31 s on 16 vCPUs (AMD EPYC).", "Together these used 42 vCPU-minutes."]}}